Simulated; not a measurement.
{"step": "Mo(HF)(NH)F5* → Mo(NH)F5* + HF*", "face": "β-Mo₂N(001)", "about": "Part of a network of reactions for the thermal atomic layer deposition of Mo2N on itself. The slab was cut from the crystal at rev-vdW-DF2's lattice (a = 4.244, c = 7.987 Å), and is 10.3 Å thick, with its lowest 67% of atoms held and Mo and N outermost. In rev-vdW-DF2 it had the lowest surface energy of 12 endings with the film's own formula, of 8 low-index faces that aren't polar, each in its smallest cell. In rev-vdW-DF2's tests of this slab with Cl, CO and an adatom, a finer k-mesh than the energies' moved an energy of adsorption by up to 0.03 eV (1.3%), a wider cell (where the site was the same) by 0.01 eV (0.4%), and more held layers by 0.01 eV (0.6%), where the percentages are of those energies' mean size. In rev-vdW-DF2 3.5% of the bulk crystal's phonon modes are imaginary, down to 125i cm⁻¹, so it may distort, though this slab didn't. By that functional's static energies this ending would take up more N wherever the film is stable, so a lone fragment here binds to a face that would probably be partly covered. Vibrations are taken on a rigid slab, so by the reduced mass the stretch of a bond to one of its N, other than H's, can be a quarter or more too low. The film is taken to be this form of the crystal, though it may grow in another, or be amorphous.", "method": "Plane-wave PAW DFT in our DFT code. rev-vdW-DF2 made the structures and vibrations, from starts that learned potentials proposed, and r²SCAN+rVV10, optB88-vdW and RPBE are single points on those structures. optB88-vdW is close kin to rev-vdW-DF2, so their agreement shows little, and RPBE has no dispersion, so it binds large fragments too weakly. A star marks what is adsorbed. Each fragment is alone in its cell on a clean face, where a film that grows is crowded and rough. Energies are electronic, with no zero-point energy unless they say so. The slab is Mo72N36, with its lowest 72 atoms held, in a cell of 1.08 nm² by 27.5 Å, with a dipole correction. Its k-mesh is 2×2 shifted for structures and 3×3 shifted for energies, which are extrapolated from a Gaussian smearing of 0.2 eV. Each energy had a search for lower electronic states. rev-vdW-DF2's also tested for a magnet, and the other methods have spin only where it found one. Wavenumbers are with the slab held still, so by the reduced mass the stretch of a bond to one of its atoms is too low, by up to about half where that atom is much the lighter. Reactants and products are each at their lowest found, and apart, from runs that aren't among those timed here. Atoms count as bonded within 1.22 times the sum of their covalent radii plus 0.1 Å, and hollows of different stacking aren't told apart.", "search": "The learned potential PET-MAD began 18 scans and 40 guesses with the bonds half made, and refined the lowest, which it also tried at 24 other places. Another learned potential climbed from 32 copies of the lowest tops. DFT tried 3 of the lowest paths, and a lower one may exist. Moves between sites and conformers are taken to be faster than the step. One calculator jumped between all these structures, which is the likely cause of any warning on its trajectory's energy.", "known_errors": ["Against 15 barriers of small molecules on Ru, Rh, Ir and NiAl, derived from measurements (three are those of functionals that match molecular beams, one of them RPBE), the mean absolute error was 0.41 eV (46% of the mean size) in rev-vdW-DF2, 0.50 (55%) in r²SCAN+rVV10, 0.35 (39%) in optB88-vdW and 0.16 (18%) in RPBE. On average rev-vdW-DF2 put the 7 from the gas 0.56 eV (77%) too low, the 5 splittings on the surface 0.29 eV (31%) too low and the 3 recombinations 0.28 eV (22%) too high. In rev-vdW-DF2, 29 differences between them of over 0.2 eV (0.87 on average) were 58% off, and 86% had the right sign. So rev-vdW-DF2 missed our pass mark (0.2 eV and 25%, with differences under 50% off and 85% right in sign). RPBE met it. Trends between faces are barely tested. No measured case had a halogen, a precursor or a large ligand, or was on Mo or a silicide.", "In all 26 whole reactions that were checked against tabulated enthalpies (of metal halides, carbonyls and RuO₄), all four methods put the way from the gaseous precursor to the film too far uphill, by a mean 1.6 to 1.9 eV a molecule (47% to 57% of the mean size). Their spread doesn't show this error, and how it's shared among the steps is unknown.", "A random 162 steps were searched again on PET-MAD alone, about three times as hard and from another seed. In rev-vdW-DF2 its top was over 0.1 eV lower (about 14% of a typical barrier) in 24, and that much higher in 11. Only 10 of the lower ones were converged saddles that lead to the products, and those were at most 0.5 eV lower.", "As a test of the program alone, VASP made r²SCAN+rVV10 single points on the same structures for 1099 steps of smaller fragments without spin. Its barriers differed from our DFT code's by a mean 0.004 eV (0.6% of their mean size), and by at most 0.03."], "outcome": "On the lowest proposed path DFT couldn't converge this step's saddle, so the barrier is only an estimate, which may be too high or too low. The top is no stationary point: DFT relaxed it with its reacting coordinates held where PET-MAD's path was highest, and with springs on any other bond within the adsorbate that was about to part. ", "reaction_energy_eV": {"rev-vdW-DF2": -0.31, "r²SCAN+rVV10": -0.14, "optB88-vdW": -0.23, "RPBE": -0.12, "range": "0.19 eV, 95% of their mean size (0.17 eV without RPBE)", "signs": "agree"}, "in_rev-vdW-DF2": {"apart": {"Mo(HF)(NH)F5*": "F to 1 Mo (×3); N to 1 Mo", "Mo(NH)F5*": "Mo to 2 Mo; F to 1 Mo (×3); N to 1 Mo", "HF*": "F to 1 Mo"}, "at_the_top": {"bonds_to_the_slab_Å": {"Mo1–Mo(s)": [3.06, 3.43], "F5–Mo(s)": [2.02], "F7–Mo(s)": [2.07], "F8–Mo(s)": [2.01], "N9–Mo(s)": [2.05]}, "own_bonds_Å": {"Mo1–F4": 1.96, "Mo1–F5": 2.18, "Mo1–F6": 1.86, "Mo1–F7": 2.05, "Mo1–F8": 2.28, "Mo1–N9": 1.85}, "bader_charge_e": -1.67, "bader_charges_e": {"Mo1": 2.29, "F2": -0.73, "F4": -0.64, "F5": -0.68, "F6": -0.56, "F7": -0.67, "F8": -0.69, "N9": -1.1}, "work_function_eV": {"clean": 4.15, "with_it": 5.44}, "d_band_centre_of_the_bonded_atoms_when_clean_eV": -0.3, "moment_of_the_cell_μB": 0.7, "largest_move_of_a_slab_atom_Å": 0.14, "wavenumbers_cm-1": "4 57 71 88 90 117 130 153 166 194 216 233 243 264 278 301 386 415 423 474 501 515 561 586 651 723 762 904 3309 3478", "structure_Å": "Mo1 0.00 0.00 2.43; F2 0.28 -2.20 4.10; H3 -0.48 -1.69 4.35; F4 -1.33 -0.36 3.82; F5 1.70 1.13 1.67; F6 1.01 0.62 3.87; F7 -1.04 -1.62 1.74; F8 1.62 -1.47 1.78; N9 -1.19 1.32 1.91; H10 -1.92 1.67 2.55; Mo(s) -1.12 -1.69 -0.33; Mo(s) -1.08 1.27 -0.13; Mo(s) 1.86 1.28 -0.34; Mo(s) 1.86 -1.69 -0.21"}}, "notes": ["In rev-vdW-DF2 the top lies below the reactants or the products, so the barrier is only the rise to the higher of those."], "doubts": ["Some of these results are doubtful; see the notes after them."], "notes_on_the_results": {"doubts": ["Mo(HF)(NH)F5* has a moment in r²SCAN+rVV10 that differs from rev-vdW-DF2's by over 2 μB, so that energy may include the slab's own magnetism.", "Mo(NH)F5* has a moment in r²SCAN+rVV10 that differs from rev-vdW-DF2's by over 2 μB, so that energy may include the slab's own magnetism.", "The top has a moment in r²SCAN+rVV10 that differs from rev-vdW-DF2's by over 2 μB, so that energy may include the slab's own magnetism."]}, "run_times": ["a search for a fragment's poses with the learned potential PET-MAD (118 atoms): 1,710 s on 16 vCPUs (AMD EPYC).", "a search for a step's saddles with the learned potential PET-MAD (118 atoms): 1,709 s on 16 vCPUs (AMD EPYC).", "rev-vdW-DF2 search for a saddle and its ends in our DFT code, with the learned potential PET-MAD choosing the steps (118 atoms): 5,160 s on 16 vCPUs (AMD EPYC).", "rev-vdW-DF2 relaxation of a slab in our DFT code (108 atoms): 56 s on 16 vCPUs (AMD EPYC).", "rev-vdW-DF2 single point on a slab in our DFT code, with a search for lower electronic states, 2 runs (108 atoms): 31 to 1,487 s each on 16 vCPUs (AMD EPYC, Intel Xeon).", "r²SCAN+rVV10 single point on a slab in our DFT code, with a search for lower electronic states (108 atoms): 227 s on 16 vCPUs (AMD EPYC).", "optB88-vdW single point on a slab in our DFT code, with a search for lower electronic states (108 atoms): 95 s on 16 vCPUs (Intel Xeon).", "RPBE single point on a slab in our DFT code, with a search for lower electronic states (108 atoms): 122 s on 16 vCPUs (Intel Xeon).", "searches for saddles and their ends with a learned potential, and not DFT (118 atoms): 37 s on one shared H100.", "rev-vdW-DF2 single point on a slab in our DFT code, with a search for lower electronic states (118 atoms): 377 s on 32 vCPUs (Intel Xeon).", "r²SCAN+rVV10 single point on a slab in our DFT code, with a search for lower electronic states (118 atoms): 1,713 s on 32 vCPUs (Intel Xeon).", "optB88-vdW single point on a slab in our DFT code, with a search for lower electronic states (118 atoms): 422 s on 32 vCPUs (Intel Xeon).", "RPBE single point on a slab in our DFT code, with a search for lower electronic states (118 atoms): 248 s on 32 vCPUs (AMD EPYC).", "rev-vdW-DF2 force constants of an adsorbate by finite differences in our DFT code, 2 runs (118 atoms): 1,158 to 3,821 s each on 16 vCPUs (AMD EPYC, Intel Xeon)."]}